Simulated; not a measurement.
{"formula": "MgInVO4", "space_group": "C2/m", "property": "band gap", "method": {"name": "HSE06, without phonons or spin–orbit coupling", "program": "dft", "known_error": "In our tests on seven magnetic oxides of Ti or V, HSE06's gap was 0.9 to 2.2 eV wider than the measured one."}, "notes": ["Whether the gap is direct is judged in the zone of the magnetic cell, which is twice as large as the crystal's primitive cell and folds its bands.", "Excitations within a partly filled d shell can absorb light far below this gap.", "HSE06 with spin–orbit coupling isn't set up here for magnets.", "Spin–orbit coupling, which is left out, may change this gap.", "The remaining notes are on the crystal's structure and ground state.", "r²SCAN+U can choose the wrong magnetic order, or give one to a crystal that really has none.", "With a U, an order of the d orbitals can distort a crystal far more than it really does."], "structure": {"cell": {"a": 10.76, "b": 6.043, "c": 6.203, "beta": 125.11}, "sites": [["Mg", "4i", 0.3774, 0, 0.6275], ["In", "2a", 0, 0, 0], ["In", "2c", 0, 0, 0.5], ["V", "4e", 0.25, 0.25, 0], ["O", "4i", 0.2477, 0, 0.7711], ["O", "4i", 0.2498, 0, 0.2227], ["O", "8j", 0.0157, 0.2433, 0.7664]], "relaxed_in": "r²SCAN+U (U = 1 eV on V)", "starting_structure": "a calculated one from the Alexandria database"}, "values": {"band_gap_eV": 2.99, "gap_type": "indirect", "least_direct_gap_eV": 3.03, "band_gap_with_spin_orbit_eV": null, "sizes_of_the_largest_moments_within_atomic_spheres_μB": {"V": 1.58}}, "ground_state": {"method": "r²SCAN+U", "program": "dft", "energy_above_hull_meV_per_atom": 62, "band_gap_eV": 1.48, "magnetic_order": "antiferromagnetic"}, "notes_on_the_results": {"notes": ["The remaining notes are on the crystal's structure and ground state.", "The crystal's structure is within 0.1 Å of space group Imma.", "The crystal's relaxation began in space group Imma with 14 atoms in the primitive cell, and didn't keep that symmetry."]}, "run_times": {"this_property": ["HSE06 single point with band energies (28 atoms, 24 k-points, bands at 6 k-points, spin-polarised): 63 s on 16 vCPUs (AMD EPYC)."]}}